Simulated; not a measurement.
{"formula": "Y5BiP6", "space_group": "C2/m", "property": "Bader charges", "method": {"name": "r²SCAN, with Bader's analysis of the density", "program": "our DFT code", "known_error": "In our tests on over 100 crystals, our DFT code's and VASP's mean charges of an element differed by 0.01 e in the median, and by about 0.3 e at most, in perchlorates, where our DFT code's match a calculation with all the electrons."}, "notes": ["A Bader charge is not an oxidation state: in a salt it's usually smaller, and in an alloy it also counts how the atoms share the space.", "Our own script averages the atoms' charges, and gives any maximum of the density on a bond between two like atoms of a non-metal or metalloid to those atoms.", "The values leave out spin–orbit coupling.", "The remaining notes are on the crystal's structure and ground state.", "Without spin–orbit coupling, the gap in r²SCAN of a compound of Pb, Bi or Po can be far wider than the real one, as it is in PbTe and Bi₂Te₃."], "values": {"mean_charges_e": {"Y": 1.87, "Bi": 1.03, "P": -1.73}, "mean_basin_volumes_Å3": {"Y": 15.2, "Bi": 22.8, "P": 30.3}}, "structure": {"cell": {"a": 7.006, "b": 12.138, "c": 7.002, "beta": 109.48}, "sites": [["Y", "2a", 0, 0, 0], ["Y", "4g", 0, 0.3345, 0], ["Y", "4h", 0, 0.1674, 0.5], ["Bi", "2d", 0, 0.5, 0.5], ["P", "4i", 0.246, 0, 0.7542], ["P", "8j", 0.2465, 0.1693, 0.2475]], "relaxed_in": "r²SCAN", "starting_structure": "a calculated one from the Alexandria database"}, "ground_state": {"method": "r²SCAN", "program": "our DFT code", "energy_above_hull_meV_per_atom": 68, "magnetic_order": "none"}, "run_times": {"this_property": ["Our DFT code, r²SCAN single point with Bader charges (12 atoms, 288 k-points): 14 s on 16 vCPUs (AMD EPYC)."]}}